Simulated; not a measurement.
{"title": "an adsorbed AlBr₂ taking Br from the terrace, and leaving as AlBr₃, on RuAl(110) with 1 Br on the cell's terrace", "sort": "a metal adatom's uptake of a ligand, and its desorption", "process": "chemical etching, by neutral molecules or atoms in a vacuum, with no ions, light or solvent", "equation": "*AlBr₂ + *Br → AlBr₃(g)", "notation": "A star marks an atom or group that is bound to the metal, and (g) one molecule in the gas. The adatom is written with every ligand that touches it, whether or not that also touches the terrace.", "surface": "RuAl(110), with one Al adatom as *AlBr₂, and 1 further Br on the terrace in each cell (1.0 per nm²). A learned potential relaxed 240 arrangements, and DFT 3 of the lowest that have just those ligands on the adatom, a further Br near it and a whole terrace. The lowest that kept those ligands and the terrace in DFT began the search for paths. But the energies count from a form that r²SCAN+rVV10 puts about 0.07 eV lower. It came from a later check, which compared the minima that DFT had already met with any new ones that a learned potential proposed and DFT relaxed, with the further Br at any distance. Another may be lower still.", "series": [{"series": "A metal's adatom takes a ligand from the terrace and desorbs (the element that it takes: Br; the atoms of that element that it already has: 2; its other ligands, which are O atoms: 0; the atoms of that element on the cell's terrace: 1)", "what_changes": "the metal and its face", "here": "Al on RuAl(110)"}, {"series": "A metal's adatom takes a ligand from the terrace and desorbs (the metal and its face: Al on RuAl(110); the atoms of that element that it already has: 2; its other ligands, which are O atoms: 0; the atoms of that element on the cell's terrace: 1)", "what_changes": "the element that it takes", "here": "Br"}, {"series": "A metal's adatom takes a ligand from the terrace and desorbs (the metal and its face: Al on RuAl(110); the element that it takes: Br; its other ligands, which are O atoms: 0; the atoms of that element on the cell's terrace: 1)", "what_changes": "the atoms of that element that it already has", "here": 2}, {"series": "A metal's adatom takes a ligand from the terrace and desorbs (the metal and its face: Al on RuAl(110); the element that it takes: Br; the atoms of that element that it already has: 2; its other ligands, which are O atoms: 0)", "what_changes": "the atoms of that element on the cell's terrace", "here": 1}], "method": {"slab": "The slab was cut from the bulk crystal, with 4 atomic layers. The lowest 2 are held at the bulk's places. For this record DFT relaxed all but the 32 held atoms of the slab's 68 (Al₃₃Ru₃₂Br₃), in a periodic cell of 11.91 by 10.31 Å at 125° (1.00 nm²) that is 22.5 Å high.", "dft": "Plane-wave PAW DFT, with a cutoff of 510 eV (around which the plane waves fade out), a 3×3 mesh of k-points centred on Γ, Gaussian smearing of 0.2 eV and a dipole correction. Each gas is one molecule in a box, at the same cutoff. Structures were converged on r²SCAN+rVV10's own forces, to 0.03 eV/Å unless a doubt says otherwise, by our optimiser, in which a learned potential only chooses the next point. Each energy is then a single point with a search for lower electronic states, magnetic ones included. The values in rev-vdW-DF2 and RPBE are such single points on r²SCAN+rVV10's structures, and not those methods' own minima or saddles. RPBE has no dispersion term, so can put a state that dispersion binds, as it does a large adsorbed molecule, far too high.", "search": "Paths were searched with the potential PET-MAD (PET-MAD-S 1.6, learned from r²SCAN without spin), with D3(BJ) added. From 2 choices of reacting atoms it relaxed 327 poses with the bonds half made, tried to climb from 10 of them to saddles, and drove the bonds from 78 other starts, and found 2 paths, repeats included. The choices were of these sorts: with Br pulled along the terrace; with Br pulled off the terrace. 2 of the lowest paths were then tried in DFT. A path, or another reaction altogether, may exist. Beside those counts, a second search from 24 new starts, with another learned potential, offered DFT one further path.", "zero_point_terms": "They are harmonic, from the vibrations of 10 atoms at and around the reacting bonds, with all the others held.", "warnings": "The optimiser's points go through the program's interface for dynamics, which can warn of a trajectory's energy whenever the search jumps to an unrelated structure. A real change of electronic state at a given structure shows against its single point, and is then listed as a doubt."}, "known_errors": ["This sort of step hasn't been checked against measurements. In a related check of 14 measured bonds of H, O, Cl and I atoms to metals, r²SCAN+rVV10 overbound by a mean 12% (28% in the four with a halogen), where RPBE erred by 5%.", "In 25 such steps whose site and path were searched again, from other seeds and harder, the barrier moved by a mean 0.09 eV (16%). It fell by 0.1 to 0.2 eV in four, and rose by 0.1 to 0.5 eV in six. ", "Energies are electronic ones, extrapolated to no smearing, with no zero-point, thermal or entropy terms and no spin–orbit coupling. They hold for this slab and coverage, and the slab's size wasn't varied for this case.", "The adatom stands for one that a step edge, an ion or earlier etching has supplied, and the cost of making it isn't included. Real metals often etch through a thicker reacted layer, or as dimers and trimers, which weren't calculated."], "doubts": ["Some of these results are doubtful; see the notes after them."], "reacting_bonds": {"mechanism_searched": "The adatom binds one more Br, which may also stay bound to the terrace. The path ends at the adsorbed AlBr₃, if that has a minimum, and the desorption is then given only as an energy.", "bonds_to_form": ["Al65–Br68"], "bonds_free_to_break_or_stay": ["Ru50–Br68", "Ru56–Br68"]}, "outcome": "No path for this step was found, so the barrier is unknown. The search ended thus: “It reacted in another way first.” The product is the lowest that a separate search with the potential found, relaxed by DFT.", "values": [{"quantity": "barrier", "definition": "No path was found.", "eV": null}, {"quantity": "reaction energy", "definition": "The energy of the products apart less that of the surface before the step. It's negative where the step releases energy.", "eV": {"r²SCAN+rVV10": 3.21, "rev-vdW-DF2": 2.93, "RPBE": 1.68}, "agreement": "The slab's 2 methods with dispersion agree on the sign, and span 0.28 eV, or 9% of r²SCAN+rVV10's value. RPBE, without dispersion, has the same sign as r²SCAN+rVV10.", "zero_point_term_to_add_eV": {"r²SCAN+rVV10": -0.01}}, {"quantity": "reaction energy to the lowest adsorbed product found", "definition": "The energy of the lowest adsorbed product of a separate search, to which no path was calculated, less that of the surface before the step. In it the adatom is on 3 terrace atoms, and has Br at 2.33 Å (on 1 terrace atom), Br at 2.33 Å (on 1 terrace atom) and Br at 2.65 Å (on 3 terrace atoms).", "eV": {"r²SCAN+rVV10": 0.05, "rev-vdW-DF2": 0.11, "RPBE": 0.19}, "agreement": "The slab's 2 methods with dispersion agree on the sign, and span 0.06 eV. RPBE, without dispersion, has the same sign as r²SCAN+rVV10."}, {"quantity": "desorption energy from the lowest adsorbed product found", "definition": "The energy of the products apart less that of this adsorbed product. No barrier to it was searched for.", "eV": {"r²SCAN+rVV10": 3.17, "rev-vdW-DF2": 2.82, "RPBE": 1.49}, "agreement": "The slab's 2 methods with dispersion agree on the sign, and span 0.35 eV, or 11% of r²SCAN+rVV10's value. RPBE, without dispersion, has the same sign as r²SCAN+rVV10."}], "notes": ["In rev-vdW-DF2 the atoms' moments differ much from r²SCAN+rVV10's in the surface before the step and the surface after the step.", "In RPBE the atoms' moments differ much from r²SCAN+rVV10's in the surface before the step and the surface after the step."], "states": {"about": "All of these are r²SCAN+rVV10's, unless a key names another method. An atom's number is its place in the cell, and a bonded neighbour is any atom within about 1.3 times the sum of the covalent radii, which at a saddle can be a mere contact. Energies count from the surface before the step, with any arriving gas far away. Atoms' moments are Hirshfeld's. Where a molecule has no bound empty level, its LUMO is a state of its box. A d band's centre is taken from 10 eV below the Fermi level to 5 eV above. The dipole is the whole cell's, and is positive where its positive end is on top.", "in_order": [{"state": "the surface before the step", "is": "a minimum", "energy_eV": 0.0, "lengths_Å": {"Al65–Br68": 3.57, "Ru50–Br68": 5.0, "Ru56–Br68": 2.59}, "bonded_neighbours_Å": {"Ru50": "Al64 2.54, Al61 2.56, Al42 2.56, Al48 2.58, Al58 2.58, Al63 2.59, Ru52 2.93, Ru35 2.95, Ru34 2.97, Ru56 3.03", "Ru56": "Al61 2.52, Al64 2.57, Al46 2.58, Al59 2.60, Al48 2.64, Al62 2.65, Br68 2.59, Ru54 2.92, Ru40 3.02, Ru33 3.03, Ru50 3.03", "Al65": "Br66 2.26, Br67 2.47, Ru55 2.44, Ru49 2.53, Al62 2.87, Al63 2.92", "Br68": "Ru56 2.59, Ru54 2.61, Al62 2.67"}, "bader_charges_e": {"Ru50": -1.82, "Ru56": -1.67, "Al65": 1.99, "Br68": -0.52}, "moments_muB": {"cell": 0.76, "Ru50": -0.35, "Ru56": -0.24, "Al65": 0.0, "Br68": -0.03}, "work_function_eV": 5.26, "d_band_centres_from_the_fermi_level_eV": {"Ru50": -1.22, "Ru56": -1.28}, "cell's_moment_by_method_muB": {"r²SCAN+rVV10": 0.8, "rev-vdW-DF2": 0.0, "RPBE": 0.0}, "dipole_e_Å": -0.24}, {"state": "the surface after the step", "is": "a minimum", "bonded_neighbours_Å": {"Ru50": "Al42 2.58, Al48 2.58, Al63 2.58, Al64 2.58, Al61 2.58, Al58 2.58, Ru35 2.97, Ru34 2.97, Ru52 2.98, Ru56 2.98", "Ru56": "Al46 2.58, Al48 2.58, Al64 2.58, Al62 2.58, Al61 2.58, Al59 2.58, Ru40 2.97, Ru33 2.97, Ru54 2.98, Ru50 2.98"}, "bader_charges_e": {"Ru50": -1.83, "Ru56": -1.83}, "moments_muB": {"cell": 0.0, "Ru50": -0.3, "Ru56": -0.3}, "work_function_eV": 4.83, "cell's_moment_by_method_muB": {"r²SCAN+rVV10": 0.0, "rev-vdW-DF2": 0.0, "RPBE": 0.0}, "dipole_e_Å": 0.0}, {"state": "the leaving gas", "is": "a molecule of AlBr₃", "lengths_Å": {"Al65–Br68": 2.22}, "bonded_neighbours_Å": {"Al65": "Br67 2.22, Br68 2.22, Br66 2.22", "Br68": "Al65 2.22"}, "bader_charges_e": {"Al65": 2.34, "Br68": -0.78}, "homo_lumo_gap_eV": {"r²SCAN+rVV10": 5.58}}]}, "structures": {"about": "Positions in Å of the reacting groups and the atoms that hold them, with the vacuum along +z. The minima and saddles are r²SCAN+rVV10's. The slab is periodic in its plane, so two bonded atoms may be printed a cell apart.", "the surface before the step": "Ru49 3.06 4.24 12.43; Ru50 0.03 8.44 12.28; Ru54 0.03 -0.04 12.36; Ru55 -0.10 4.22 12.31; Ru56 2.95 -0.01 12.36; Al62 1.47 2.19 12.24; Al63 1.47 6.30 12.26; Al65 1.35 4.20 14.28; Br66 0.25 4.50 16.24; Br67 3.71 3.92 14.94; Br68 1.50 0.63 14.41", "the surface after the step": "Ru49 8.93 -4.21 12.29; Ru50 5.95 0.00 12.29; Ru54 0.00 0.00 12.29; Ru55 5.95 -4.21 12.29; Ru56 2.98 0.00 12.29; Al62 1.49 2.10 12.28; Al63 7.44 -2.10 12.28"}, "notes_on_the_results": {"doubts": ["Another form of this site rearranged as DFT relaxed it, and ended 0.44 eV below the one from which the first paths were sought.", "In r²SCAN+rVV10 this slab is slightly lower with weak magnetic moments, which may be an artefact of the functional."]}, "run_times": ["search for an adatom's site with the learned potential PET-MAD and D3(BJ), 2 runs (68 atoms): 493 to 573 s each on 16 vCPUs (AMD EPYC).", "r²SCAN+rVV10 relaxation, with the learned potential PET-MAD choosing the steps, 9 runs (64 to 68 atoms): 171 to 2,085 s each on 16 vCPUs (AMD EPYC, AMD EPYC 9755, Intel Xeon, Intel Xeon 6975P-C).", "r²SCAN+rVV10 single point, with a search for lower electronic states, 9 runs (64 to 68 atoms): 786 to 4,589 s each on 16 vCPUs (AMD EPYC, AMD EPYC 9755, Intel Xeon Platinum 8259CL).", "r²SCAN+rVV10 relaxations of a molecule in the DFT code, from several shapes and spins (4 atoms): 54 s on 8 vCPUs (AMD EPYC).", "search for the step's paths with the learned potential PET-MAD and D3(BJ), 2 runs (68 atoms): 2,499 to 3,175 s each on 16 vCPUs (AMD EPYC, Intel Xeon).", "starts for a second search with the learned potential PET-MAD and D3(BJ), 2 runs (68 atoms): 186 to 214 s each on 8 vCPUs (AMD EPYC, Intel Xeon).", "searches for saddles and their ends with a learned potential, and not DFT, 2 runs (68 atoms): 33 to 85 s each on one shared H100.", "single points on a second search's paths with the learned potential PET-MAD and D3(BJ), 2 runs (68 atoms): 39 to 52 s each on 4 vCPUs (Intel Xeon).", "r²SCAN+rVV10 search for saddles and their ends in the DFT code, with the learned potential PET-MAD choosing the steps, 2 runs (68 atoms): 7,996 to 10,877 s each on 16 vCPUs (Intel Xeon).", "search for the lowest product with the learned potential PET-MAD and D3(BJ) (68 atoms): 81 s on 16 vCPUs (AMD EPYC).", "r²SCAN+rVV10 relaxation of a molecule in the DFT code, with the learned potential PET-MAD choosing the steps, 2 runs (4 atoms): 17 to 26 s each on 8 vCPUs (AMD EPYC).", "r²SCAN+rVV10 single point of a molecule in the DFT code, with a search for lower electronic states, 2 runs (4 atoms): 28 to 34 s each on 8 vCPUs (AMD EPYC, Intel Xeon).", "rev-vdW-DF2 single point of a molecule in the DFT code, with a search for lower electronic states (4 atoms): 18 s on 8 vCPUs (AMD EPYC).", "RPBE single point of a molecule in the DFT code, with a search for lower electronic states (4 atoms): 16 s on 8 vCPUs (Intel Xeon).", "rev-vdW-DF2 single point, with a search for lower electronic states, 3 runs (64 to 68 atoms): 296 to 440 s each on 16 vCPUs (AMD EPYC 9755, Intel Xeon).", "RPBE single point, with a search for lower electronic states, 3 runs (64 to 68 atoms): 196 to 349 s each on 16 vCPUs (AMD EPYC, AMD EPYC 9755).", "r²SCAN+rVV10 force constants by finite differences in the DFT code, 2 runs (64 to 68 atoms): 3,197 to 7,061 s each on 16 vCPUs (Intel Xeon, Intel Xeon Platinum 8124M).", "r²SCAN+rVV10 force constants by finite differences in the DFT code (4 atoms): 72 s on 8 vCPUs (AMD EPYC)."]}